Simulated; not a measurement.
{"formula": "Y2RuPt", "space_group": "P4/mmm", "property": "surface energy and work function", "of": {"face": "(0 0 1)", "terminations": ["Y, with Ru at 1.65 Å beneath it as cut", "Pt, with Y at 1.73 Å beneath it as cut"]}, "method": {"name": "r²SCAN on a slab", "program": "dft", "known_error": "In our r²SCAN tests, work functions were 0.2 eV too low on average and up to 0.7 (37 faces of 16 crystals), and five elements' mean surface energies within 21% of measurement; compounds' are untested."}, "notes": ["The surface stress is rough: in our test on one face of a metal, it went from 0.8 to 1.9 N/m with the mesh and the thickness.", "The cut breaks 33.3 Y–Pt (3.00 Å), 8.3 Ru–Pt (3.38 Å) and 8.3 Y–Y (3.45 Å) bonds per nm², for the two new faces together.", "The slab's two sides differ, so its energy and stress are their means, and any pair of numbers is in the order of the terminations.", "The slab is bare and stoichiometric. A learned potential (PET-OMat) chose its cut and starting positions, from which r²SCAN relaxed it, with its middle held. A reconstruction may have been missed, and no other thickness was tried.", "The values leave out spin–orbit coupling."], "caution": "The crystal's structure or ground state is in some doubt; see the notes after the results.", "values": {"mean_surface_energy_J_per_m2": 1.72, "work_function_eV": [2.97, 4.41], "mean_tensile_surface_stress_averaged_over_directions_N_per_m": -0.2, "outer_atoms_move_out_from_slab_middle_A": [{"Y": -0.03}, {"Pt": -0.32}]}, "structure": {"cell": {"a": 3.464, "c": 6.753}, "sites": [["Y", "2g", 0, 0, 0.2443], ["Ru", "1c", 0.5, 0.5, 0], ["Pt", "1d", 0.5, 0.5, 0.5]], "relaxed_in": "r²SCAN", "starting_structure": "a calculated one from the Alexandria database", "slab": {"atoms": 8, "thickness_A": 13.5, "surface_cell": {"a": 3.46, "b": 3.46, "gamma": 90.0}}}, "ground_state": {"method": "r²SCAN", "program": "dft", "energy_above_hull_meV_per_atom": 0, "magnetic_order": "none"}, "notes_on_the_results": {"notes": ["Another cut of this face gives 1.45 J/m².", "The remaining notes are on the crystal's structure and ground state.", "Learned potentials relaxed some other structures of this formula and put them higher, and DFT didn't calculate them, so one may still be lower."]}, "run_times": {"this_property": ["The learned potential PET-OMat, first guess at the structure, which DFT may not use (4 atoms): 12 s on 4 vCPUs (AMD EPYC).", "The learned potential PET-OMat, screening and relaxations of candidate slabs, 3 runs (at most 112 atoms): from 14 s (1 face) to 1.8 min (14 faces) on 16 vCPUs, summing to 2.5 min.", "r²SCAN relaxation in a fixed cell, 3 runs (cell with vacuum): from 15 s (16 atoms, 64 k-points, 4 steps) to 75 s (40 atoms, 36 k-points, 5 steps) on 16 vCPUs (Intel Xeon), summing to 2.4 min.", "r²SCAN relaxation in a fixed cell (8 atoms, 121 k-points, cell with vacuum, 4 steps): 25 s on 4 vCPUs (Intel Xeon).", "r²SCAN single point, 4 runs: from 10 s (8 atoms, 1,216 k-points) to 64 s (28 atoms, 96 k-points, cell with vacuum) on 16 vCPUs (Intel Xeon), summing to 2.6 min.", "r²SCAN single point, 4 runs: from 22 s (4 atoms, 2,560 k-points) to 43 s (8 atoms, 256 k-points, cell with vacuum) on 4 vCPUs (Intel Xeon), summing to 2.2 min.", "Together these used 2.2 vCPU-hours.", "These runs were for 4 cuts of its faces together."]}}